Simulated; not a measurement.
{"formula": "CuMgCoF6", "space_group": "C2/c", "property": "infrared spectrum", "method": {"name": "r²SCAN+U (U = 2.3 eV on Co), from the harmonic vibrations at Γ and the Born charges, with those charges from Berry phases, and with the electronic permittivity in HSE06", "program": "dft", "known_error": "In our tests of r²SCAN on 200 measured infrared and Raman lines of 41 crystals, half of the frequencies were within 1.6% and nine in ten within 7%, soft ones worst, but no intensity was compared with a measurement; none of those tests was on a magnet."}, "notes": ["In our tests HSE06's electronic permittivity was 5% below the measured one in MnO, and 7 to 25% below PBEsol+U's in four oxides.", "By symmetry, the optical modes are 11Ag + 13Bg, seen in Raman spectra alone; and 13Au + 14Bu, seen in infrared spectra alone.", "Only a few kinds of bond are examined in naming a mode's motion, so it may also stretch others.", "The lines are at their harmonic, transverse frequencies. Stability away from Γ wasn't calculated. Intensities are areas, averaged over directions and for a mole of the formula as it's written. A relative one has the largest as 100, and is null where symmetry forbids the line. Brackets give the direction of the field that is absorbed. Only the main shares of the kinetic energy are given.", "The remaining notes are on the crystal's structure and ground state.", "r²SCAN+U can choose the wrong magnetic order, or give one to a crystal that really has none."], "caution": "Some of these results are doubtful; see the notes after them.", "values": {"infrared_active_lines": 27, "strongest_line_cm-1": 396, "its_intensity_km_per_mol": 523, "total_intensity_km_per_mol": 2192, "highest_polar_longitudinal_frequency_cm-1": 594, "lines": [{"frequency_cm-1": 42, "symmetry": "Bg", "relative_intensity": null, "raman_active": true, "kinetic_energy": "F 69%, Co 20%"}, {"frequency_cm-1": 107, "symmetry": "Bg", "relative_intensity": null, "raman_active": true, "kinetic_energy": "Co 70%, F 21%"}, {"frequency_cm-1": 113, "symmetry": "Ag", "relative_intensity": null, "raman_active": true, "kinetic_energy": "F 52%, Co 37%"}, {"frequency_cm-1": 125, "symmetry": "Bu (⊥ b)", "relative_intensity": 5, "raman_active": false, "kinetic_energy": "F 55%, Cu 44%"}, {"frequency_cm-1": 137, "symmetry": "Au (∥ b)", "relative_intensity": 0, "raman_active": false, "kinetic_energy": "F 63%, Cu 37%"}, {"frequency_cm-1": 144, "symmetry": "Bu (⊥ b)", "relative_intensity": 2, "raman_active": false, "kinetic_energy": "Co 52%, F 26%, Mg 16%"}, {"frequency_cm-1": 163, "symmetry": "Au (∥ b)", "relative_intensity": 8, "raman_active": false, "kinetic_energy": "Cu 69%, F 28%"}, {"frequency_cm-1": 165, "symmetry": "Bu (⊥ b)", "relative_intensity": 5, "raman_active": false, "kinetic_energy": "Cu 44%, F 43%"}, {"frequency_cm-1": 166, "symmetry": "Bg", "relative_intensity": null, "raman_active": true, "kinetic_energy": "F 69%, Mg 28%"}, {"frequency_cm-1": 178, "symmetry": "Bu (⊥ b)", "relative_intensity": 12, "raman_active": false, "kinetic_energy": "F 60%, Cu 37%"}, {"frequency_cm-1": 182, "symmetry": "Ag", "relative_intensity": null, "raman_active": true, "kinetic_energy": "F 97%"}, {"frequency_cm-1": 187, "symmetry": "Au (∥ b)", "relative_intensity": 0, "raman_active": false, "kinetic_energy": "Cu 60%, F 34%"}, {"frequency_cm-1": 190, "symmetry": "Bg", "relative_intensity": null, "raman_active": true, "kinetic_energy": "F 98%"}, {"frequency_cm-1": 203, "symmetry": "Bg", "relative_intensity": null, "raman_active": true, "kinetic_energy": "F 70%, Co 28%"}, {"frequency_cm-1": 225, "symmetry": "Au (∥ b)", "relative_intensity": 3, "raman_active": false, "kinetic_energy": "Cu 55%, F 24%, Co 21%"}, {"frequency_cm-1": 235, "symmetry": "Bu (⊥ b)", "relative_intensity": 2, "raman_active": false, "kinetic_energy": "F 45%, Cu 28%, Co 22%"}, {"frequency_cm-1": 239, "symmetry": "Bu (⊥ b)", "relative_intensity": 17, "raman_active": false, "kinetic_energy": "F 72%, Cu 21%"}, {"frequency_cm-1": 239, "symmetry": "Au (∥ b)", "relative_intensity": 14, "raman_active": false, "kinetic_energy": "F 84%"}, {"frequency_cm-1": 249, "symmetry": "Ag", "relative_intensity": null, "raman_active": true, "kinetic_energy": "F 82%, Co 18%"}, {"frequency_cm-1": 252, "symmetry": "Bg", "relative_intensity": null, "raman_active": true, "kinetic_energy": "F 78%, Co 20%"}, {"frequency_cm-1": 261, "symmetry": "Bu (⊥ b)", "relative_intensity": 2, "raman_active": false, "kinetic_energy": "F 51%, Cu 21%, Co 16%", "motion": "stretches Cu–F"}, {"frequency_cm-1": 266, "symmetry": "Ag", "relative_intensity": null, "raman_active": true, "kinetic_energy": "F 91%"}, {"frequency_cm-1": 272, "symmetry": "Au (∥ b)", "relative_intensity": 1, "raman_active": false, "kinetic_energy": "F 95%"}, {"frequency_cm-1": 273, "symmetry": "Bg", "relative_intensity": null, "raman_active": true, "kinetic_energy": "F 81%, Mg 15%"}, {"frequency_cm-1": 292, "symmetry": "Ag", "relative_intensity": null, "raman_active": true, "kinetic_energy": "F 98%"}, {"frequency_cm-1": 293, "symmetry": "Bu (⊥ b)", "relative_intensity": 5, "raman_active": false, "kinetic_energy": "F 52%, Mg 26%"}, {"frequency_cm-1": 297, "symmetry": "Au (∥ b)", "relative_intensity": 0, "raman_active": false, "kinetic_energy": "F 80%"}, {"frequency_cm-1": 306, "symmetry": "Ag", "relative_intensity": null, "raman_active": true, "kinetic_energy": "F 84%"}, {"frequency_cm-1": 309, "symmetry": "Bg", "relative_intensity": null, "raman_active": true, "kinetic_energy": "F 70%, Co 18%"}, {"frequency_cm-1": 315, "symmetry": "Bu (⊥ b)", "relative_intensity": 11, "raman_active": false, "kinetic_energy": "F 62%, Cu 15%"}, {"frequency_cm-1": 318, "symmetry": "Bg", "relative_intensity": null, "raman_active": true, "kinetic_energy": "F 92%"}, {"frequency_cm-1": 330, "symmetry": "Ag", "relative_intensity": null, "raman_active": true, "kinetic_energy": "F 87%"}, {"frequency_cm-1": 340, "symmetry": "Au (∥ b)", "relative_intensity": 0, "raman_active": false, "kinetic_energy": "F 62%, Mg 16%"}, {"frequency_cm-1": 345, "symmetry": "Bg", "relative_intensity": null, "raman_active": true, "kinetic_energy": "F 61%, Mg 36%", "motion": "stretches Mg–F"}, {"frequency_cm-1": 348, "symmetry": "Bu (⊥ b)", "relative_intensity": 6, "raman_active": false, "kinetic_energy": "F 80%, Mg 17%"}, {"frequency_cm-1": 370, "symmetry": "Au (∥ b)", "relative_intensity": 2, "raman_active": false, "kinetic_energy": "F 58%, Mg 30%"}, {"frequency_cm-1": 374, "symmetry": "Ag", "relative_intensity": null, "raman_active": true, "kinetic_energy": "F 70%, Co 18%"}, {"frequency_cm-1": 381, "symmetry": "Bu (⊥ b)", "relative_intensity": 16, "raman_active": false, "kinetic_energy": "F 74%, Mg 15%", "motion": "stretches Mg–F and Cu–F"}, {"frequency_cm-1": 389, "symmetry": "Au (∥ b)", "relative_intensity": 87, "raman_active": false, "kinetic_energy": "F 70%", "motion": "stretches Mg–F"}, {"frequency_cm-1": 396, "symmetry": "Bu (⊥ b)", "relative_intensity": 100, "raman_active": false, "kinetic_energy": "F 70%, Co 19%"}, {"frequency_cm-1": 400, "symmetry": "Ag", "relative_intensity": null, "raman_active": true, "kinetic_energy": "F 57%, Mg 43%", "motion": "stretches Mg–F"}, {"frequency_cm-1": 401, "symmetry": "Bg", "relative_intensity": null, "raman_active": true, "kinetic_energy": "F 80%, Co 18%"}, {"frequency_cm-1": 412, "symmetry": "Ag", "relative_intensity": null, "raman_active": true, "kinetic_energy": "F 82%, Co 16%"}, {"frequency_cm-1": 416, "symmetry": "Au (∥ b)", "relative_intensity": 21, "raman_active": false, "kinetic_energy": "F 94%"}, {"frequency_cm-1": 447, "symmetry": "Bu (⊥ b)", "relative_intensity": 58, "raman_active": false, "kinetic_energy": "F 79%", "motion": "stretches Cu–F"}, {"frequency_cm-1": 459, "symmetry": "Au (∥ b)", "relative_intensity": 1, "raman_active": false, "kinetic_energy": "F 82%", "motion": "stretches Cu–F and Mg–F"}, {"frequency_cm-1": 480, "symmetry": "Bg", "relative_intensity": null, "raman_active": true, "kinetic_energy": "F 58%, Mg 39%", "motion": "stretches Mg–F"}, {"frequency_cm-1": 492, "symmetry": "Ag", "relative_intensity": null, "raman_active": true, "kinetic_energy": "F 100%", "motion": "stretches Cu–F"}, {"frequency_cm-1": 497, "symmetry": "Au (∥ b)", "relative_intensity": 7, "raman_active": false, "kinetic_energy": "F 84%, Cu 15%", "motion": "stretches Cu–F"}, {"frequency_cm-1": 507, "symmetry": "Bu (⊥ b)", "relative_intensity": 33, "raman_active": false, "kinetic_energy": "Mg 54%, F 44%", "motion": "stretches Mg–F"}, {"frequency_cm-1": 542, "symmetry": "Bg", "relative_intensity": null, "raman_active": true, "kinetic_energy": "F 53%, Mg 40%", "motion": "stretches Mg–F"}]}, "structure": {"cell": {"a": 5.109, "b": 8.927, "c": 8.786, "beta": 91.08}, "sites": [["Cu", "4a", 0, 0, 0], ["Mg", "4e", 0, 0.3213, 0.25], ["Co", "4e", 0, 0.6545, 0.25], ["F", "8f", 0.1554, 0.1525, 0.375], ["F", "8f", 0.1718, 0.4864, 0.3708], ["F", "8f", 0.1814, 0.1826, 0.8654]], "relaxed_in": "r²SCAN+U (U = 2.3 eV on Co)", "starting_structure": "a calculated one from the Alexandria database"}, "ground_state": {"method": "r²SCAN+U", "program": "dft", "energy_above_hull_meV_per_atom": 59, "magnetic_order": "ferrimagnetic", "kind_of_order_is_decided_in_this_method": false}, "notes_on_the_results": {"notes": ["The second strongest line, at 389 cm⁻¹, is 87% as strong as the strongest, so a small error could make them change places.", "The Born charges, as means over directions and each element's atoms, are 2.20 for Cu, 2.09 for Mg, 2.18 for Co and −1.08 for F. A line's dipole needn't follow from the mean Born charges, since their principal values run from −1.62 to −0.65 for F.", "The remaining notes are on the crystal's structure and ground state.", "The crystal's relaxation began in space group P-31c with 18 atoms in the primitive cell, and didn't keep that symmetry.", "The magnetic order is undecided, since the lowest states are too close to rank with confidence.", "The crystal has moments on Cu, which has no U, and in our tests on such compounds the gap in r²SCAN+U was typically a third of HSE06's."]}, "run_times": {"this_property": ["r²SCAN+U finite-difference Γ-point phonons with their ground state (18 atoms, 108 k-points, spin-polarised): 16 min on 16 vCPUs (Intel Xeon).", "r²SCAN+U single point with Berry-phase polarisation, 28 runs (18 atoms, 320 k-points, spin-polarised): 48 s to 3.4 min each on 16 vCPUs (Intel Xeon), summing to 62 min.", "HSE06 single point (18 atoms, 48 k-points, spin-polarised): 4.6 min on 16 vCPUs (Intel Xeon).", "HSE06 DFPT permittivity and Born charges with their ground state (18 atoms, 48 k-points, further k-points of its own for the field's response, spin-polarised): 6.8 min on 32 vCPUs (AMD EPYC).", "Together these used 26 vCPU-hours."]}}